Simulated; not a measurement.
{"formula": "Mg16TaAl12", "space_group": "I-43m", "property": "relaxed structure and formation energy", "method": {"name": "r²SCAN", "program": "dft", "known_error": "On alloys and other crystals with few anions or none in our tests, it missed measured formation enthalpies by 0.05 eV per atom and volumes by 1.5% on average. Its competing phases and elements may have used any of our builds. Put on one zero, their energies agreed within 0.13 meV per atom in nine of ten, but about one magnetic run in fifty ended in another state."}, "notes": ["A learned potential took the relaxation's first steps, and DFT finished it. No distortion of lower symmetry was looked for, except any that an order of spins or orbitals brings, so the crystal may be unstable against one.", "The values with spin–orbit coupling rest on a further run, with no atom moved. All the others leave it out.", "The hull is built from a list of measured and predicted phases of these elements, in the same method. Most of those were relaxed by a learned potential and then loosely by DFT, which in a few left the potential's cell as it was.", "In our tests the cohesive energies of 22 transition metals missed by 0.4 eV per atom on average, and a compound carries its elements' errors in proportion.", "The states at the Fermi level are averaged over about 0.1 eV.", "A label such as Mg1 counts that element's sites, in the structure's order.", "The formation energy is relative to hcp Mg, bcc Ta and fcc Al.", "The relaxed crystal is itself among the listed phases, one from the Materials Project."], "caution": "Some of these results are doubtful; see the notes after them.", "values": {"formation_energy_eV_per_atom": 0.004, "energy_above_hull_meV_per_atom": 69, "cohesive_energy_eV_per_atom": 2.7, "band_gap_eV": 0.0, "states_at_fermi_level_per_eV_per_atom": 0.47, "unenhanced_sommerfeld_coefficient_mJ_per_K2_per_mol_of_atoms": 1.1, "density_g_per_cm3": 2.66, "volume_Å3_per_atom": 19.2, "magnetic_order": "none", "formation_energy_with_spin_orbit_eV_per_atom": 0.004, "band_gap_with_spin_orbit_eV": 0.0, "states_at_fermi_level_with_spin_orbit_per_eV_per_atom": 0.45, "dimensions_of_bonding": 3, "is_polar": false, "nearest_neighbours_Å": {"Al–Al": 2.61, "Mg–Al": 2.89, "Mg–Mg": 3.02, "Mg–Ta": 3.08}, "neighbours": {"Mg1": "6 Mg (3 at 3.02 and 3 at 3.49 Å), 6 Al at 3.02 Å and 1 Ta at 3.08 Å", "Mg2": "5 Al (1 at 2.89, 2 at 2.96 and 2 at 3.14 Å) and 8 Mg (7 at 3.02 to 3.11 and 1 at 3.49 Å)", "Ta": "4 Mg at 3.08 Å and 12 Al at 3.11 Å", "Al": "3 Al (1 at 2.61 and 2 at 2.69 Å), 7 Mg at 2.89 to 3.14 Å and 1 Ta at 3.11 Å"}, "lowest_mixture_of_other_formulas": [{"formula": "Mg3Al2", "space_group": "P4_132", "share_of_atoms": 0.776, "formation_energy_eV_per_atom": -0.018, "structure_is_from": "OQMD"}, {"formula": "TaAl3", "space_group": "I4/mmm", "share_of_atoms": 0.138, "formation_energy_eV_per_atom": -0.369, "structure_is_from": "the Materials Project"}, {"formula": "Mg", "share_of_atoms": 0.086}], "energy_above_that_mixture_meV_per_atom": 69}, "structure": {"cell": {"a": 10.366}, "sites": [["Mg", "8c", 0.1715, 0.1715, 0.1715], ["Mg", "24g", 0.1432, 0.1432, 0.46], ["Ta", "2a", 0, 0, 0], ["Al", "24g", 0.0889, 0.0889, 0.7275]], "relaxed_in": "r²SCAN", "before_relaxation": {"source": "a calculated one from the Alexandria database", "space_group": "I-43m", "cell": {"a": 10.437}, "sites": [["Mg", "8c", 0.1717, 0.1717, 0.1717], ["Mg", "24g", 0.1431, 0.1431, 0.4598], ["Ta", "2a", 0, 0, 0], ["Al", "24g", 0.0892, 0.0892, 0.727]]}}, "notes_on_the_results": {"notes": ["Learned potentials relaxed some other structures of this formula and put them higher, and DFT didn't calculate them, so one may still be lower. The nearest is in space group R3m, and is estimated to lie about 5 meV per atom higher.", "No lower state came from starting with parallel or opposed spins."]}, "run_times": {"relaxation_and_ground_state": ["The learned potential PET-MAD, first guess at the structure, which DFT may not use (29 atoms): 14 s on 4 vCPUs (AMD EPYC).", "r²SCAN single point, 2 runs (29 atoms): 16 s (4×4×4 k-mesh, light settings) and 48 s (3×3×3 k-mesh, spin-polarised) on 4 vCPUs (Intel Xeon).", "r²SCAN single point, 5 runs: from 11 s (29 atoms, 4×4×4 k-mesh, spin-polarised, light settings) to 30 s (58 atoms, 32 k-points, spin-polarised, light settings) on 16 vCPUs (Intel Xeon), summing to 98 s.", "r²SCAN relaxation (29 atoms, 5×5×5 k-mesh, 5 steps): 21 s on 16 vCPUs (Intel Xeon).", "r²SCAN single point with band energies (29 atoms, 5×5×5 k-mesh, bands at 29 k-points): 21 s on 16 vCPUs (Intel Xeon).", "r²SCAN single point with density of states (29 atoms, 32 k-points, 256-point k-mesh for the density of states): 15 s on 16 vCPUs (Intel Xeon).", "r²SCAN+SOC single point with density of states (29 atoms, 32 k-points, 256-point k-mesh for the density of states): 47 s on 16 vCPUs (Intel Xeon).", "Together these used 59 vCPU-minutes."]}}